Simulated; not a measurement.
{"formula": "LuPtBi", "space_group": "F-43m", "property": "sound speeds, the Debye temperature, and rough estimates of the thermal conductivity", "method": {"name": "Christoffel's equation for sound, starting from the crystal as relaxed in PBEsol", "program": "dft", "run_in": "PBEsol", "by_quantity": ["Debye temperature, longitudinal speed of sound, transverse speed of sound: PBEsol, from the elastic constants"], "in_general": "The elastic constants, from strained cells in the ground state's own method, give the speeds and the Debye temperature. Cahill's model gives the conductivity of a glass, and Slack's formula a rough one for the crystal, with no scattering calculated and the anharmonicity guessed from Poisson's ratio. In our test on 51 measured crystals, with r²SCAN's elastic constants, Slack's was typically off by a factor of 2.6, either way. The ground state's own program gives the stresses. Our own scripts fit the elastic constants to them, and apply the published formulas."}, "values": {"longitudinal_sound_speed_of_a_polycrystal_in_km/s": 3.5, "shear_sound_speed_of_a_polycrystal_in_km/s": 1.84, "Debye_mean_of_the_sound_speeds_in_km/s": 2.06, "highest_sound_speed_in_any_direction_in_km/s": 3.52, "lowest_sound_speed_in_any_direction_in_km/s": 1.8, "acoustic_impedance_of_a_polycrystal_in_MRayl": 47.2, "Debye_temperature_from_the_elastic_constants_in_K": 213, "least_lattice_thermal_conductivity_at_300_K_by_Cahill's_model_in_W/(m_K)": 0.47, "lattice_thermal_conductivity_at_300_K_by_Slack's_formula_in_W/(m_K)": null}, "structure": {"cell": {"a": 6.58}, "sites": [["Lu", "4a", 0, 0, 0], ["Pt", "4c", 0.25, 0.25, 0.25], ["Bi", "4b", 0.5, 0.5, 0.5]], "relaxed_in": "PBEsol", "starting_structure": "a calculated one from the Materials Project"}, "notes_on_the_results": {"notes": ["Sound, from the elastic constants by the DFT code's PBEsol: in a polycrystal 3.50 km/s lengthwise and 1.84 in shear, from a bulk modulus of 104 GPa, a shear modulus of 45.6 GPa and a density of 13.50 g/cm³. Its acoustic impedance is 47.2 MRayl.", "The three waves' speeds in km/s are 3.47, 1.87 and 1.87 along a. Over all directions they range from 1.80 to 3.52.", "Debye temperature: 213 K, from a mean speed of 2.06 km/s, which is over the single crystal's directions and weights the slowest waves most.", "Cahill's model gives 0.47 W/(m K) at 300 K for the conductivity that its lattice would have as a glass, which is roughly the least that it could have.", "In PBEsol it is a metal, whose electrons carry and scatter heat, so Slack's estimate is left out."]}, "run_times": {"this_calculation": ["PBEsol relaxation in a fixed cell for the elastic constants, 2 runs (3 atoms, 16×16×16 k-mesh): 46 s (4 steps) and 87 s (5 steps) on 16 vCPUs."]}}